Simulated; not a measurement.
{"formula": "Mn3Cr2Ti(PO4)6", "space_group": "P1", "property": "band gap and magnetic moments under pressure", "method": {"name": "r²SCAN+U (U = 1.7 eV on Mn, 1 eV on Cr and 1.4 eV on Ti), from cells of slightly less and more volume with the shape and atoms relaxed, at 0 K", "program": "dft", "known_error": "In our tests of r²SCAN on nine mostly stiff crystals without moments, the gap's dE/d ln V was on average 1.0 eV from the measured one and its dE/dP 7 meV per GPa, though a soft crystal's error per GPa can be many times that, and those tests say nothing of a magnet's slopes."}, "notes": ["The remaining notes are on the crystal's structure and ground state.", "In our tests on oxides, the gap in r²SCAN with a U missed measured ones by 0.5 eV on average, and was about as often too wide as too narrow.", "r²SCAN+U can choose the wrong magnetic order, or give one to a crystal that really has none.", "With a U, an order of the d orbitals can distort a crystal far more than it really does."], "caution": "Some of these results are doubtful; see the notes after them.", "structure": {"cell": {"a": 8.261, "b": 8.263, "c": 8.389, "alpha": 62.34, "beta": 62.18, "gamma": 62.42}, "sites": [["Mn", "1a", 0, 0, 0], ["Mn", "1a", 0.2067, 0.2034, 0.2058], ["Mn", "1a", 0.7016, 0.7142, 0.7076], ["Cr", "1a", 0.3495, 0.3555, 0.352], ["Cr", "1a", 0.852, 0.8526, 0.8514], ["Ti", "1a", 0.501, 0.4996, 0.498], ["P", "1a", 0.0972, 0.7978, 0.4039], ["P", "1a", 0.3035, 0.5988, 0.9029], ["P", "1a", 0.4017, 0.0998, 0.7896], ["P", "1a", 0.5982, 0.9086, 0.2976], ["P", "1a", 0.8027, 0.4043, 0.102], ["P", "1a", 0.8998, 0.3112, 0.6035], ["O", "1a", 0.0316, 0.8171, 0.2566], ["O", "1a", 0.1038, 0.2983, 0.4565], ["O", "1a", 0.1038, 0.7472, 0.901], ["O", "1a", 0.1685, 0.9585, 0.3577], ["O", "1a", 0.2565, 0.0301, 0.8055], ["O", "1a", 0.2582, 0.5931, 0.4289], ["O", "1a", 0.282, 0.4448, 0.1052], ["O", "1a", 0.3553, 0.1704, 0.9458], ["O", "1a", 0.3719, 0.5161, 0.7429], ["O", "1a", 0.4309, 0.2586, 0.5861], ["O", "1a", 0.4356, 0.1107, 0.2799], ["O", "1a", 0.4584, 0.6696, 0.8713], ["O", "1a", 0.5146, 0.7466, 0.3653], ["O", "1a", 0.5962, 0.4275, 0.2593], ["O", "1a", 0.6083, 0.9429, 0.7798], ["O", "1a", 0.6676, 0.8825, 0.446], ["O", "1a", 0.7429, 0.9094, 0.0981], ["O", "1a", 0.7471, 0.3739, 0.5114], ["O", "1a", 0.7937, 0.6093, 0.9581], ["O", "1a", 0.8248, 0.2603, 0.0282], ["O", "1a", 0.8467, 0.4693, 0.6798], ["O", "1a", 0.8971, 0.1109, 0.7469], ["O", "1a", 0.9453, 0.7843, 0.6082], ["O", "1a", 0.9621, 0.3452, 0.1804]], "relaxed_in": "r²SCAN+U (U = 1.7 eV on Mn, 1 eV on Cr and 1.4 eV on Ti)", "starting_structure": "a calculated one from the Materials Project"}, "values": {"gap_slope_with_pressure_meV_per_GPa": null, "gap_slope_with_log_volume_eV": null, "least_direct_gap_slope_with_log_volume_eV": null, "log_moment_slope_with_log_volume": 0.21, "hydrostatic_bulk_modulus_GPa": 135}, "ground_state": {"method": "r²SCAN+U", "program": "dft", "energy_above_hull_meV_per_atom": 89, "band_gap_eV": 0.13, "magnetic_order": "ferrimagnetic", "kind_of_order_is_decided_in_this_method": false}, "notes_on_the_results": {"notes": ["With 1% less and more volume (steps of 0.01 in ln V), and the shape and atoms relaxed, in the same magnetic order, the pressure changes by +1.37 and −1.33 GPa, which is a bulk modulus of 135 GPa. Each 1% of volume changes a by 0.41%, b by 0.39% and c by 0.46%, and the angles too.", "The r²SCAN+U gap changes by +29 meV when squeezed and by −23 meV when stretched. Those make no single slope. The squeezed side alone gives a dE/d ln V of −2.90 eV and the stretched side −2.28, and neither counts as a result.", "The least direct gap changes by +27 meV when squeezed and by −21 meV when stretched. Those make no single slope. The squeezed side alone gives a dE/d ln V of −2.73 eV and the stretched side −2.13, and neither counts as a result.", "The integral of the spin density's size, which is 0.54 μB per atom, changes by −0.20% when squeezed and by +0.22% when stretched, so d ln m/d ln V is 0.21. The net moment doesn't change.", "The remaining notes are on the crystal's structure and ground state.", "The crystal's relaxation began in space group R3 with 36 atoms in the primitive cell, and didn't keep that symmetry.", "The magnetic order is undecided, since the lowest states are too close to rank with confidence.", "The gap depends on the order: in r²SCAN+U and on the same k-points, another state, with opposed spins and no net moment, has a gap that is 0.08 eV wider."]}, "run_times": {"this_property": ["r²SCAN+U relaxation in a fixed cell, 11 runs (36 atoms, 5×5×5 k-mesh, spin-polarised): from 3.9 min (5 steps) to 30 min (11 steps) on 16 vCPUs, summing to 2.7 h.", "r²SCAN+U single point with band energies, 3 runs (36 atoms, 5×5×5 k-mesh, bands at 231 k-points, spin-polarised): 5.6 to 7.1 min each on 16 vCPUs (Intel Xeon), summing to 19 min.", "Together these used 48 vCPU-hours."]}}